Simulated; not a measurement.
{"formula": "Pd4AlSi", "space_group": "Pnma", "property": "Bader charges", "method": {"name": "r²SCAN, with Bader's analysis of the density", "program": "our DFT code", "known_error": "In our tests on over 100 crystals, our DFT code's and VASP's mean charges of an element differed by 0.01 e in the median, and by about 0.3 e at most, in perchlorates, where our DFT code's match a calculation with all the electrons."}, "notes": ["Sites are numbered by element in the order of the structure's list, and are given only where an element's atoms differ by 0.05 e or more.", "A Bader charge is not an oxidation state: in a salt it's usually smaller, and in an alloy it also counts how the atoms share the space.", "Our own script averages the atoms' charges, and gives any maximum of the density on a bond between two like atoms of a non-metal or metalloid to those atoms.", "Electrons between the atoms, as in an electride, count as an atom's unless the density has a maximum there."], "values": {"mean_charges_e": {"Pd": -0.72, "Al": 1.89, "Si": 0.98}, "charges_of_unlike_sites_e": {"Pd1": -0.96, "Pd2": -0.4, "Pd3": -0.84, "Pd4": -0.69}, "mean_basin_volumes_Å3": {"Pd": 17.7, "Al": 6.0, "Si": 10.4}}, "structure": {"cell": {"a": 6.669, "b": 3.713, "c": 14.124}, "sites": [["Pd", "4c", 0.0019, 0.25, 0.0747], ["Pd", "4c", 0.0956, 0.25, 0.7764], ["Pd", "4c", 0.1065, 0.25, 0.3434], ["Pd", "4c", 0.1547, 0.25, 0.5675], ["Al", "4c", 0.2623, 0.25, 0.9442], ["Si", "4c", 0.2507, 0.25, 0.189]], "relaxed_in": "r²SCAN", "starting_structure": "a calculated one from the Alexandria database"}, "ground_state": {"method": "r²SCAN", "program": "our DFT code", "energy_above_hull_meV_per_atom": 35, "magnetic_order": "none"}, "run_times": {"this_property": ["Our DFT code, r²SCAN single point with Bader charges (24 atoms, 264 k-points): 66 s on 16 vCPUs (Intel Xeon)."]}}